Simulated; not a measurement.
{"formula": "Na3Li2PuO6", "space_group": "C2/m", "property": "orbital make-up of the electronic states", "method": {"name": "r²SCAN+U (U = 1 eV on Pu), with Löwdin's projections of the states", "program": "dft", "known_error": "We haven't tested it with a U on an f shell, and without a U another choice of orbitals often changes a share by 10 to 60% of itself, and typically moves a centre by 0.1 eV, or by 0.3 for an early metal's d and 0.7 for a metal's p."}, "notes": ["The DFT code projects the states on free atoms' orbitals, made orthogonal by Löwdin's method, and our own script averages over energy, so counts and shares are approximate.", "A shell's centre is the mean energy of the middle 80% of its filled states, over all its element's atoms, and its marks are the means around their 10% and 90% points. Its count includes its share of the bonds, so a formally empty shell has one too.", "What a shell has below the lowest energy that is counted, as in the 2s bands of N, O and F, is left out, so its count can be short.", "Energies are from the valence-band top, and states are counted down to −12 eV. A shell may have gaps between its marks, so its centre is a mean and needn't be a level. Weight in a distant band can pull a mark far out, and the centre too.", "The U lowers the filled states of the shell that it acts on and raises the empty ones, so these figures depend on its size.", "In reality the 5f states of Pu are much changed by spin–orbit coupling and by correlation, which are left out, so their figures are only a rough guide.", "The shares of the highest filled and the lowest empty state are means over any states that are degenerate with them. Those within 0.3 eV can differ, since a flatter band nearby can outweigh that state.", "The rest of the states lies in shells that aren't named, such as most elements' outer s, or in no orbital, as between the atoms. Most metals' empty p shells aren't projected on, so their neighbours' counts and shares take in part of that weight.", "The d shell of Pu is wide enough to take in part of the neighbours' states, so its weight in the filled states can be too high.", "The remaining notes are on the crystal's structure and ground state.", "With spin–orbit coupling a gap in r²SCAN+U is usually too narrow, so it needn't be nearer the real one than the gap without.", "r²SCAN+U can choose the wrong magnetic order, or give one to a crystal that really has none."], "caution": "The crystal's structure or ground state is in some doubt; see the notes after the results.", "values": {"filled_shells": {"Pu 6d": {"electrons_per_atom": 1.7, "centre_eV": -3.18, "lower_mark_eV": -3.6, "upper_mark_eV": -2.4}, "Pu 5f": {"electrons_per_atom": 4.7, "centre_eV": -1.71, "lower_mark_eV": -2.8, "upper_mark_eV": -0.6}, "O 2p": {"electrons_per_atom": 4.8, "centre_eV": -1.77, "lower_mark_eV": -3.3, "upper_mark_eV": -0.3}}, "shares_within_0.3_eV_of_the_valence_band_top_percent": {"O 2p": 84, "Pu 5f": 8, "the rest": 7}, "shares_within_0.3_eV_of_the_conduction_band_bottom_percent": {"Pu 5f": 77, "O 2p": 19, "the rest": 3}, "shares_of_the_highest_filled_state_percent": {"O 2p": 81, "Pu 5f": 10, "the rest": 9}, "shares_of_the_lowest_empty_state_percent": {"Pu 5f": 80, "O 2p": 15, "the rest": 5}, "other_spins_edge_below_the_valence_band_top_eV": 0.1, "other_spins_edge_above_the_conduction_band_bottom_eV": 0.23, "top_and_bottom_have_opposite_spins": true}, "structure": {"cell": {"a": 5.391, "b": 9.381, "c": 5.622, "beta": 108.26}, "sites": [["Na", "2a", 0, 0, 0], ["Na", "4g", 0, 0.3206, 0], ["Li", "4h", 0, 0.168, 0.5], ["Pu", "2d", 0, 0.5, 0.5], ["O", "4i", 0.2673, 0, 0.7128], ["O", "8j", 0.2258, 0.3461, 0.7123]], "relaxed_in": "r²SCAN+U (U = 1 eV on Pu)", "starting_structure": "a calculated one from the Alexandria database"}, "ground_state": {"method": "r²SCAN+U", "program": "dft", "energy_above_hull_meV_per_atom": 8, "magnetic_order": "ferromagnetic", "kind_of_order_is_decided_in_this_method": false}, "notes_on_the_results": {"notes": ["The remaining notes are on the crystal's structure and ground state.", "The ground state's moments on plutonium are the spins alone, without the orbital moments that spin–orbit coupling brings. The real moments on plutonium, and their order, may be quite different, or they may vanish.", "The magnetic order is undecided, since the lowest states are too close to rank with confidence.", "The gap depends on the order: in r²SCAN+U and on the same k-points, another state, with opposed spins and no net moment, has a gap that is 0.05 eV wider.", "The electrons with a U may settle in several states, and this is the lowest that a search found in this cell."]}, "run_times": {"this_property": ["r²SCAN+U single point with density of states (12 atoms, 180 k-points, 1,859-point k-mesh for the density of states, spin-polarised): 26 s on 16 vCPUs (AMD EPYC)."]}}